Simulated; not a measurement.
{"formula": "SeCl4", "space_group": "C2/c", "property": "relaxed structure and ground state", "method": {"name": "r²SCAN-L", "program": "VASP 6.6.1", "in_general": "The crystal is relaxed with density functional theory in VASP, a plane-wave PAW code, using r²SCAN-L, a meta-GGA functional that takes the density's Laplacian in place of the orbitals' kinetic energy, with spin. DFT starts from a learned potential's guess (PET-MAD or PET-OMat) where that lies near the starting structure, and from the starting structure too where the guess goes far. A few collinear magnetic orders are tried wherever a moment survives, and the relaxation keeps the starting symmetry unless such an order lowers it. All this is at 0 K, for perfectly ordered crystals, without zero-point energy, spin–orbit coupling, a Hubbard U or long-range dispersion forces. VASP gives the energies, forces and stresses, and our own optimiser moves the atoms and the cell, with the stress corrected for the finite cutoff. With moments it converges badly in VASP at these settings. In our tests on 16 small magnets a tenth of its runs failed, and only four crystals had a result after four or more hours on 16 CPUs. Four elements that it doesn't take here converged in it to energies that seem too low by over 0.1 eV per atom, and a compound could do the same.", "caveats": ["In our tests this functional took one or more elements, which it isn't run on, to energies that seem too low by over 0.1 eV per atom. A compound could do the same."]}, "structure": {"cell": {"a": 16.634, "b": 10.124, "c": 14.966, "beta": 116.76}, "sites": [["Se", "8f", 0.0016, 0.2325, 0.3898], ["Se", "8f", 0.1393, 0.4786, 0.8181], ["Cl", "8f", 0.0007, 0.4945, 0.8731], ["Cl", "8f", 0.001, 0.0144, 0.3755], ["Cl", "8f", 0.1077, 0.2447, 0.066], ["Cl", "8f", 0.1134, 0.2445, 0.5416], ["Cl", "8f", 0.1271, 0.2594, 0.8094], ["Cl", "8f", 0.1269, 0.2491, 0.3131], ["Cl", "8f", 0.237, 0.493, 0.756], ["Cl", "8f", 0.2384, 0.4851, 0.9781]], "relaxed_in": "r²SCAN-L", "starting_structure": "a measured one from the Crystallography Open Database", "before_relaxation": {"space_group": "C2/c", "cell": {"a": 16.548, "b": 9.81, "c": 15.029, "beta": 116.95}, "sites": [["Se", "8f", 0.0031, 0.2327, 0.3896], ["Se", "8f", 0.1404, 0.4714, 0.8175], ["Cl", "8f", 0.0012, 0.486, 0.8734], ["Cl", "8f", 0.0019, 0.0126, 0.3757], ["Cl", "8f", 0.1036, 0.2456, 0.0665], ["Cl", "8f", 0.114, 0.2448, 0.5376], ["Cl", "8f", 0.1299, 0.2492, 0.8092], ["Cl", "8f", 0.1309, 0.2475, 0.3143], ["Cl", "8f", 0.2363, 0.4841, 0.7573], ["Cl", "8f", 0.239, 0.4748, 0.9737]]}}, "values": {"volume_Å3_per_atom": 28.13, "density_g_per_cm3": 2.61, "formation_energy_eV_per_atom": -0.431, "band_gap_eV": 2.95, "least_direct_gap_eV": 3.01, "magnetic_order": "none"}, "measured": ["Measured at an unlisted temperature: a = 16.548 Å, b = 9.810 Å, c = 15.029 Å and β = 116.95° (Zeitschrift für Naturforschung B 36, 1516, 1981; COD 7221331). The relaxed volume is 3.5% larger. In the measured cell, the relaxed fractional coordinates put every atom within 0.13 Å of its measured place."], "notes_on_the_results": {"notes": ["Relaxed SeCl₄: space group C2/c, 40 atoms in the primitive cell, 28.13 Å³ per atom, 2.61 g/cm³", "Neighbours: Se1 and Se2 have 6 Cl (3 at 2.20 to 2.23 and 3 at 2.76 to 2.82 Å) [SeCl₃ trigonal pyramid]. Cl1 and Cl6 have 3 Se at 2.76 to 2.82 Å. Cl2, Cl3, Cl4, Cl5, Cl7 and Cl8 have 1 Se at 2.20 to 2.23 Å.", "The strongest bonds, judged by their lengths, form separate Se₄Cl₁₆ groups, and the shortest contact between those is Cl–Cl at 3.64 Å.", "Formation energy: −0.431 eV per atom, from trigonal Se (space group P3_121) and Cl₂ molecules.", "Magnetism: no moments survive from a start with parallel spins.", "Band gap (r²SCAN-L): 2.95 eV, indirect, from a point near k = (0.77, 0.04, −0.52) to the zone-boundary point k = (0.5, 0.5, 0). The least direct gap is 3.01 eV, at a point near k = (0.07, 0.54, 0). Here k is in the reciprocal axes of the conventional cell."]}, "run_times": {"this_calculation": ["The learned potential PET-MAD, first guess at the structure, which DFT may not use (40 atoms): 12 s on 4 vCPUs (AMD EPYC).", "VASP, r²SCAN-L single point (40 atoms, 9 k-points, spin-polarised, light settings): 11 min on 16 vCPUs (AMD EPYC).", "The learned potential PET-OMat, finite-difference Hessian to precondition DFT's relaxation, 2 runs (40 atoms): 14 to 16 s each on 4 vCPUs (AMD EPYC).", "VASP, r²SCAN-L relaxation (40 atoms, 9 k-points, 8 steps): 61 min on 16 vCPUs (AMD EPYC).", "VASP, r²SCAN-L relaxation (40 atoms, 18 k-points, 3 steps): 13 min on 32 vCPUs (AMD EPYC).", "VASP, r²SCAN-L single point with band energies (40 atoms, 15 k-points, bands at 113 k-points): 43 min on 16 vCPUs (AMD EPYC).", "Together these used 37 vCPU-hours."]}}